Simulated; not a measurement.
{"material": "amorphous Mg₀.₆Al₀.₄O₁.₀₃N₀.₁₁ on GaN", "family": "amorphous insulators on GaN and silicon carbide", "design": {"channel": "GaN", "host": "Mg", "guest": "Al", "share": 0.4, "nitrogen": 0.1}, "what": "one cell of amorphous Mg₀.₆Al₀.₄O₁.₀₃N₀.₁₁", "formula": "Al24Mg36N6O63", "method": "Quenched from the melt with the learned potential PET-MAD, which also gave the vibrations, and relaxed with its cell in r²SCAN (our DFT code). The gap with vibrations is from one snapshot, so its difference from the gap at rest is noisy. A gap is at Γ. It passes over one filled level for every 20 anions, and up to as many empty ones that are spread over fewer than ten atoms. The optical permittivity is from r²SCAN in VASP.", "check_against_measurements": {"summary": "Barriers for holes were compared with 18 photoemission values from three groups, mostly of simple oxides on GaN. A change of insulator within one group's values was 0.63 eV off, against 1.03 eV for predicting no change, but among the metal oxides alone it was hardly better than predicting no change. Barriers for electrons failed the same check (1.6 eV off, no better than no change), and oxynitrides, the interface's own dipole and the other properties are unchecked.", "properties": {"barrier for holes": {"bar": "missed, with an error in a change of 0.63 eV, where 0.5 was allowed and predicting no change gives 1.03", "least_change_taken_as_resolved": "0.65 eV"}}, "failed": {"barrier for electrons": "an error in a change of 1.63 eV, against a bar of 0.50 and 1.60 for predicting no change"}}, "known_limit": "Against 12 measured cases on GaN and SiC, ten of this method's conduction edges were within about 0.8 eV, as often high as low. MgO's was about 3 eV too low, and that of an oxide of Al and Ti 1.5 eV too high. So a change in the barrier for electrons between insulators was no better than predicting none.", "caveats": ["By our own rule, a cell is partly crystallised if its cations' strongest Bragg peak is over half a perfect crystal's. Glassy ones have 0.15 to 0.4 of it, and some lie between.", "The hybrid's gaps of these glasses can miss those of real films by about 2 eV either way. Silica's is 9.9 eV against a measured 8.9 (Afanas'ev and Stesmans, 2000), and MgO's barriers on GaN are 2.3 eV for holes and 0.1 for electrons, against a measured 1.2 and 2.8 (Supardan and colleagues, 2019)."], "quench_ps": 13.8, "partly_crystallised": false, "density_g_cm3": 2.843, "optical_permittivity_zz": 2.873, "gap_ev": {"r2scan": 3.211, "hse06": 4.019, "dielectric_dependent_pbe0": 5.573, "dielectric_dependent_pbe0_with_vibrations": 4.928}, "cations": {"Al": {"anions_around": 4.083, "median_bond_angstrom": 1.786}, "Mg": {"anions_around": 4.472, "median_bond_angstrom": 2.043}}, "largest_force_left_ev_angstrom": 0.058, "structure_from_learned_potential": {"lattice_angstrom": [[11.52, 0.0, 0.0], [0.0, 11.52, 0.0], [0.0, 0.0, 11.52]], "sites_fractional": [["O", 0.7708, 0.0713, 0.4795], ["O", 0.8286, 0.4527, 0.7244], ["N", 0.7642, 0.5847, 0.515], ["Mg", 0.7079, 0.336, 0.6507], ["O", 0.5587, 0.7279, 0.6089], ["Mg", 0.615, 0.086, 0.5368], ["O", 0.5679, 0.4505, 0.8984], ["O", 0.2197, 0.1109, 0.6298], ["Mg", 0.1253, 0.6556, 0.6945], ["O", 0.6309, 0.0104, 0.9114], ["O", 0.8358, 0.8198, 0.5603], ["N", 0.1747, 0.8387, 0.9899], ["O", 0.9107, 0.4413, 0.1681], ["O", 0.1899, 0.2696, 0.9465], ["Mg", 0.9046, 0.1724, 0.4589], ["O", 0.5669, 0.0744, 0.3043], ["O", 0.5535, 0.243, 0.4429], ["Al", 0.8195, 0.4475, 0.4531], ["O", 0.0223, 0.2324, 0.7879], ["Mg", 0.2828, 0.8951, 0.1241], ["Mg", 0.7883, 0.1948, 0.9884], ["Al", 0.4676, 0.2675, 0.1295], ["O", 0.7675, 0.3592, 0.9696], ["Mg", 0.0825, 0.9826, 0.0329], ["Mg", 0.4711, 0.0533, 0.926], ["Al", 0.6793, 0.079, 0.781], ["Mg", 0.2874, 0.1498, 0.0179], ["Mg", 0.3091, 0.9014, 0.857], ["Al", 0.9513, 0.0923, 0.775], ["O", 0.2473, 0.7297, 0.8014], ["O", 0.0178, 0.8403, 0.426], ["Al", 0.84, 0.5954, 0.6533], ["Al", 0.9811, 0.7727, 0.5546], ["Al", 0.971, 0.3023, 0.2025], ["O", 0.0815, 0.8307, 0.6541], ["Mg", 0.4539, 0.2386, 0.6036], ["O", 0.5467, 0.6165, 0.4072], ["Mg", 0.3589, 0.5679, 0.423], ["Mg", 0.0867, 0.9694, 0.529], ["Al", 0.3289, 0.9998, 0.59], ["O", 0.1121, 0.3332, 0.5507], ["N", 0.5996, 0.1999, 0.7142], ["O", 0.446, 0.0731, 0.5223], ["Mg", 0.3025, 0.351, 0.2828], ["O", 0.8699, 0.2036, 0.2812], ["Al", 0.2963, 0.8399, 0.3793], ["Mg", 0.9767, 0.3687, 0.6724], ["N", 0.5627, 0.4428, 0.5842], ["Mg", 0.1292, 0.1129, 0.2642], ["Al", 0.5691, 0.9251, 0.2738], ["Al", 0.706, 0.9399, 0.0284], ["Mg", 0.1866, 0.6427, 0.2004], ["O", 0.2301, 0.5179, 0.3109], ["O", 0.7629, 0.6697, 0.7648], ["Mg", 0.6395, 0.7916, 0.7463], ["Mg", 0.0396, 0.8308, 0.2618], ["Al", 0.4933, 0.7954, 0.0315], ["O", 0.6492, 0.8511, 0.3779], ["Al", 0.4297, 0.4788, 0.6657], ["Al", 0.038, 0.2728, 0.9417], ["O", 0.3833, 0.1991, 0.2354], ["O", 0.8165, 0.1214, 0.8354], ["O", 0.1099, 0.299, 0.2681], ["O", 0.691, 0.9633, 0.6793], ["Mg", 0.6793, 0.2149, 0.2944], ["Mg", 0.8579, 0.7164, 0.8991], ["O", 0.9973, 0.9878, 0.1949], ["O", 0.9989, 0.4229, 0.9454], ["O", 0.7631, 0.0623, 0.1019], ["Mg", 0.6556, 0.5584, 0.2926], ["Al", 0.8946, 0.0937, 0.1682], ["Al", 0.6103, 0.5948, 0.5484], ["Mg", 0.1843, 0.1388, 0.7953], ["O", 0.4273, 0.8765, 0.306], ["O", 0.6032, 0.569, 0.1349], ["O", 0.1112, 0.4847, 0.75], ["Mg", 0.7711, 0.7452, 0.4179], ["Mg", 0.2604, 0.4137, 0.9963], ["O", 0.0533, 0.0142, 0.8579], ["O", 0.9489, 0.4848, 0.3791], ["Al", 0.9226, 0.573, 0.2552], ["O", 0.0235, 0.6686, 0.2062], ["Mg", 0.1065, 0.4303, 0.3986], ["O", 0.6124, 0.292, 0.1567], ["O", 0.606, 0.8628, 0.1288], ["Mg", 0.7266, 0.6972, 0.1019], ["Mg", 0.4382, 0.5436, 0.1691], ["O", 0.9413, 0.0397, 0.6321], ["O", 0.3747, 0.3418, 0.7235], ["Mg", 0.6345, 0.4228, 0.0539], ["O", 0.3742, 0.9028, 0.695], ["Mg", 0.7247, 0.509, 0.8494], ["O", 0.2104, 0.0537, 0.1283], ["O", 0.4481, 0.4392, 0.3297], ["Al", 0.2489, 0.7019, 0.959], ["O", 0.4531, 0.21, 0.9881], ["O", 0.182, 0.562, 0.9865], ["Mg", 0.4898, 0.6018, 0.9087], ["Mg", 0.5122, 0.7786, 0.4467], ["O", 0.699, 0.4054, 0.3621], ["N", 0.9602, 0.2084, 0.0665], ["O", 0.8038, 0.8288, 0.0073], ["O", 0.2118, 0.8055, 0.2576], ["O", 0.3455, 0.7339, 0.4777], ["O", 0.5769, 0.7506, 0.9111], ["O", 0.2481, 0.9527, 0.4681], ["O", 0.7929, 0.6548, 0.2641], ["Al", 0.0698, 0.5428, 0.8837], ["Al", 0.8725, 0.451, 0.0225], ["O", 0.3128, 0.0701, 0.8682], ["Mg", 0.3808, 0.7323, 0.6648], ["Al", 0.1789, 0.2, 0.5075], ["O", 0.311, 0.2385, 0.4399], ["Al", 0.5559, 0.3953, 0.4284], ["O", 0.8076, 0.583, 0.9914], ["N", 0.3835, 0.6742, 0.051], ["O", 0.4312, 0.5947, 0.7571], ["Mg", 0.0871, 0.8379, 0.8297], ["O", 0.9827, 0.6272, 0.6017], ["O", 0.4114, 0.9193, 0.0074], ["Mg", 0.2224, 0.4021, 0.6602], ["O", 0.3751, 0.394, 0.1126], ["Mg", 0.5031, 0.3002, 0.8407], ["Al", 0.4407, 0.1513, 0.3743], ["O", 0.3103, 0.5122, 0.5735], ["O", 0.8511, 0.3214, 0.5394], ["Al", 0.8126, 0.967, 0.5821], ["O", 0.0722, 0.119, 0.4318], ["O", 0.0116, 0.6777, 0.8465]]}, "structure_after_r2scan": {"lattice_angstrom": [[12.024, 0.265, 0.04], [0.265, 11.369, 0.061], [0.04, 0.061, 11.175]], "sites_fractional": [["O", 0.7637, 0.0627, 0.47], ["O", 0.8375, 0.4503, 0.726], ["N", 0.7625, 0.5788, 0.5204], ["Mg", 0.7095, 0.3337, 0.6563], ["O", 0.5597, 0.7241, 0.6123], ["Mg", 0.6085, 0.0186, 0.4818], ["O", 0.5831, 0.456, 0.8909], ["O", 0.219, 0.1141, 0.6333], ["Mg", 0.1337, 0.6499, 0.7034], ["O", 0.628, 0.0122, 0.9125], ["O", 0.846, 0.8196, 0.5463], ["N", 0.185, 0.8415, 0.9975], ["O", 0.8967, 0.4441, 0.1723], ["O", 0.1865, 0.268, 0.9502], ["Mg", 0.8986, 0.1578, 0.4596], ["O", 0.5533, 0.0704, 0.3097], ["O", 0.5291, 0.2644, 0.4229], ["Al", 0.8115, 0.439, 0.4507], ["O", 0.0159, 0.2323, 0.7921], ["Mg", 0.292, 0.8878, 0.1306], ["Mg", 0.7966, 0.1969, 0.9833], ["Al", 0.4663, 0.2806, 0.1143], ["O", 0.7754, 0.3634, 0.9676], ["Mg", 0.0954, 0.9881, 0.0404], ["Mg", 0.4695, 0.0578, 0.9093], ["Al", 0.6851, 0.0762, 0.7808], ["Mg", 0.2948, 0.1507, 0.0328], ["Mg", 0.308, 0.9064, 0.8646], ["Al", 0.9526, 0.0897, 0.7781], ["O", 0.2486, 0.7334, 0.8017], ["O", 0.039, 0.8388, 0.4298], ["Al", 0.849, 0.5929, 0.6512], ["Al", 0.9876, 0.7704, 0.5547], ["Al", 0.9582, 0.3012, 0.2062], ["O", 0.0784, 0.8274, 0.6608], ["Mg", 0.4917, 0.2403, 0.6034], ["O", 0.5626, 0.6027, 0.4061], ["Mg", 0.3212, 0.5652, 0.4204], ["Mg", 0.097, 0.9631, 0.5344], ["Al", 0.3336, 0.01, 0.5911], ["O", 0.1081, 0.3351, 0.5601], ["N", 0.6117, 0.2071, 0.7276], ["O", 0.4479, 0.0818, 0.5231], ["Mg", 0.2959, 0.3586, 0.2738], ["O", 0.8655, 0.202, 0.2841], ["Al", 0.2941, 0.8346, 0.3795], ["Mg", 0.9651, 0.3491, 0.6634], ["N", 0.5577, 0.4404, 0.5865], ["Mg", 0.1244, 0.1164, 0.2701], ["Al", 0.5521, 0.9215, 0.2687], ["Al", 0.7063, 0.9474, 0.031], ["Mg", 0.1703, 0.6282, 0.192], ["O", 0.2056, 0.5079, 0.3152], ["O", 0.7743, 0.6761, 0.7607], ["Mg", 0.6452, 0.7929, 0.7453], ["Mg", 0.0472, 0.8287, 0.2613], ["Al", 0.4988, 0.8007, 0.025], ["O", 0.6261, 0.8587, 0.3942], ["Al", 0.4236, 0.4767, 0.6646], ["Al", 0.0407, 0.2769, 0.9481], ["O", 0.3832, 0.2101, 0.2184], ["O", 0.8193, 0.1073, 0.8368], ["O", 0.0902, 0.296, 0.2702], ["O", 0.6975, 0.9543, 0.6802], ["Mg", 0.6656, 0.224, 0.2996], ["Mg", 0.8654, 0.7214, 0.8969], ["O", 0.0012, 0.9881, 0.1958], ["O", 0.0035, 0.4312, 0.9547], ["O", 0.7668, 0.0656, 0.104], ["Mg", 0.6675, 0.5584, 0.2839], ["Al", 0.895, 0.0924, 0.1686], ["Al", 0.6145, 0.5874, 0.5576], ["Mg", 0.1798, 0.1383, 0.8036], ["O", 0.4196, 0.8658, 0.2954], ["O", 0.6062, 0.5735, 0.1289], ["O", 0.1598, 0.4876, 0.7917], ["Mg", 0.7566, 0.744, 0.4245], ["Mg", 0.2712, 0.4163, 0.952], ["O", 0.0579, 0.0137, 0.8596], ["O", 0.937, 0.4832, 0.3839], ["Al", 0.9152, 0.5779, 0.2574], ["O", 0.0149, 0.6683, 0.2084], ["Mg", 0.0897, 0.4224, 0.3976], ["O", 0.6034, 0.2964, 0.1521], ["O", 0.6072, 0.8635, 0.1288], ["Mg", 0.7215, 0.7028, 0.0915], ["Mg", 0.4432, 0.5504, 0.1594], ["O", 0.9343, 0.0419, 0.6293], ["O", 0.3829, 0.3384, 0.7285], ["Mg", 0.6429, 0.4241, 0.0509], ["O", 0.3783, 0.9078, 0.6988], ["Mg", 0.7319, 0.5174, 0.8475], ["O", 0.2147, 0.0515, 0.1417], ["O", 0.4276, 0.4613, 0.3215], ["Al", 0.2602, 0.7033, 0.9636], ["O", 0.4526, 0.2141, 0.9764], ["O", 0.1895, 0.5703, 0.0138], ["Mg", 0.4975, 0.6041, 0.9053], ["Mg", 0.503, 0.7598, 0.4445], ["O", 0.693, 0.402, 0.3604], ["N", 0.9573, 0.2085, 0.066], ["O", 0.8003, 0.833, 0.0045], ["O", 0.2144, 0.7875, 0.2605], ["O", 0.3471, 0.726, 0.4802], ["O", 0.585, 0.7489, 0.9074], ["O", 0.2562, 0.9533, 0.4707], ["O", 0.7882, 0.6637, 0.2637], ["Al", 0.0817, 0.5499, 0.9094], ["Al", 0.8734, 0.4543, 0.0201], ["O", 0.3092, 0.0743, 0.873], ["Mg", 0.3794, 0.7357, 0.6717], ["Al", 0.1718, 0.1991, 0.5068], ["O", 0.2885, 0.2309, 0.4183], ["Al", 0.5426, 0.4208, 0.4182], ["O", 0.8097, 0.589, 0.9889], ["N", 0.3962, 0.6835, 0.0415], ["O", 0.4238, 0.5918, 0.7599], ["Mg", 0.0956, 0.8367, 0.839], ["O", 0.9891, 0.622, 0.6081], ["O", 0.417, 0.9284, 0.0101], ["Mg", 0.2261, 0.3918, 0.6678], ["O", 0.3774, 0.4097, 0.0873], ["Mg", 0.5152, 0.3078, 0.8417], ["Al", 0.4283, 0.164, 0.3692], ["O", 0.3026, 0.5053, 0.5769], ["O", 0.8463, 0.3105, 0.5393], ["Al", 0.8144, 0.9663, 0.5825], ["O", 0.0681, 0.1165, 0.4404], ["O", 0.0193, 0.6803, 0.8584]]}, "run_times": ["r²SCAN and HSE06 on the channel's crystal in our DFT code (4 atoms): 11 s on 16 vCPUs (Intel Xeon).", "melt, quench and vibrations of the glass with PET-MAD, 6 runs (129 atoms): 2,549 to 3,671 s each on 4 vCPUs (AMD EPYC).", "r²SCAN relaxation of the glass in our DFT code, 6 runs (129 atoms): 149 to 691 s each on 16 vCPUs (Intel Xeon).", "levels of the glass in our DFT code, once with HSE06 and twice with dielectric-dependent PBE0, 6 runs (129 atoms): 318 to 436 s each on 16 vCPUs (Intel Xeon).", "melt and quench of the insulator on the channel with PET-MAD, 10 runs (316 atoms): 1,097 to 2,435 s each on 16 vCPUs (AMD EPYC, Intel Xeon).", "r²SCAN relaxation of the stack in our DFT code, 10 runs (406 atoms): 398 to 680 s each on 16 vCPUs (Intel Xeon)."]}